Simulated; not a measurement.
{"property": "adsorption energy", "adsorbate": "Htfac", "adsorbate_name": "trifluoroacetylacetone (enol)", "adsorbate_formula": "C5H5F3O2", "surface": "bare Mo(110)", "series": ["Adsorption of the β-diketones on bare Mo(110), changing the end groups", "Adsorption of Htfac on the close-packed faces of bare metals, changing the metal", "Adsorption of Htfac on the metals, nitrides and oxides that meet in selective deposition, changing the surface"], "definition": "The energy of the slab with one adsorbate, less those of the relaxed clean slab and the free adsorbate, so that a negative one means binding. It has no zero-point, thermal or spin–orbit term.", "method": "Plane-wave PAW DFT, with a dipole correction and Gaussian smearing of 0.2 eV, extrapolated to none. r²SCAN+rVV10 relaxed the slabs at a cutoff of 570 eV with a Γ-centred 3×3 mesh. rev-vdW-DF2 and vdW-DF2 each relaxed the lowest structure and its references again, with no search of its own (so a looser form may be lower in it) and with the slab scaled to its own lattice, at 510 eV (570 for vdW-DF2). The free adsorbate is in a box, at Γ with 0.01 eV of smearing, relaxed from a conformer that the learned potential OrbMol chose. The DFT code's cutoffs are the middle of a smooth edge, and its single points have its search for lower electronic states. The slab's runs have no spin.", "slab": "The slab was cut from the bulk crystal, with 4 atomic layers. The lowest 2 are held at the bulk's places. Its cell has 64 Mo, and one adsorbate on one side, which is 0.89 per nm².", "search": "The learned potential PET-MAD with D3 and another learned potential proposed poses from 240 starts and 48 further moves. DFT took a few steps in 10 trials, and went on to relax 4. The search was for the whole molecule, and didn't look for its reactions, whose products may lie much lower. Starts were put in contact, so a barrier may lie between the gas and a structure here.", "known_errors": "Against 16 measured energies of NH₃ and small organic molecules on Cu, Ag, Au and Pt, r²SCAN+rVV10 failed our check. It missed them by 0.22 eV on average (31% of their mean), always binding too strongly, and changes between like cases by 0.22 eV (42%). The other methods' errors in the energies were 11% in rev-vdW-DF2, 34% in vdW-DF2 and 55% in RPBE (4 cases). None of those adsorbates had F. Against the RPA on its own structures, on Cu, Ru, Mo and TiN, r²SCAN+rVV10 bound molecules more strongly by 0.42 eV on average (44%, in 38 cases), and atoms and radicals by 0.45 eV (12%, in 17). rev-vdW-DF2 did so by 21% and 13%. In 70 random cases, two searches that were at least as thorough as this one differed by over 0.05 eV in five (by up to 1.2 eV, or about 50%), and in a sixth only one of them found a minimum with the molecule whole. So a lower structure is missed in a few per cent or more. In 25 cases, 1.3 to 2 times the area moved the energy by 0.02 eV on average (1%), and 0.19 at most. On ten metallic faces two more held layers moved CO's and O's energies by 0.06 eV on average (2%), and by 0.13 at most.", "adsorption_energy_eV": {"r²SCAN+rVV10": -3.21, "rev-vdW-DF2": -2.79, "vdW-DF2": -1.79}, "agreement": "The 3 functionals agree on the sign. They span 1.42 eV, or 44% of r²SCAN+rVV10's value.", "log10_of_the_desorption_rate_per_s": {"about": "Only an estimate, which takes the binding energy for the barrier. Its prefactor of 1e16 per second is assumed, and could be off by two or three powers of ten. Each 0.1 eV of error in the energy is about another, and r²SCAN+rVV10 mostly binds too strongly, so the true rate is probably higher, and may lie outside the range. A reaction may come first.", "150 °C": {"r²SCAN+rVV10": -22, "range_over_the_functionals": [-22, -5]}, "300 °C": {"r²SCAN+rVV10": -12, "range_over_the_functionals": [-12, 0]}}, "in_r²SCAN+rVV10": {"geometry": {"about": "A bond here is a distance within 0.4 Å of the sum of two covalent radii, or 0.3 Å with H.", "binding": "2 of its C are each bonded to 1 Mo of the surface; 2 of its O are each bonded to 2 Mo of the surface; 1 of its C is bonded to 2 Mo of the surface.", "bonds_to_the_surface": {"adsorbate C (which had bonds to 2 C and 1 O) to surface Mo": {"ang": [2.16, 2.25], "bond_index_ICOBI": [0.53, 0.47]}, "adsorbate O (which had bonds to 1 C) to surface Mo": {"ang": [2.1, 2.18], "bond_index_ICOBI": [0.41, 0.34]}, "adsorbate O (which had bonds to 1 C and 1 H) to surface Mo": {"ang": [2.31, 2.57], "bond_index_ICOBI": [0.21, 0.1]}, "adsorbate C (which had bonds to 2 C and 1 H) to surface Mo": {"ang": [2.49, 2.52], "bond_index_ICOBI": [0.25, 0.21]}}, "height_of_its_lowest_O_over_the_outermost_Mo_ang": 1.67, "its_most_changed_bonds_free_and_adsorbed_ang": {"C–O": [[1.247, 1.409], [1.307, 1.46]], "C–C": [[1.361, 1.469], [1.515, 1.498], [1.441, 1.45], [1.497, 1.505]], "O–H": [[1.032, 0.975]]}, "largest_move_in_the_slab_but_for_H_ang": {"Mo": 0.16}, "shortest_distance_to_its_periodic_images_ang": 4.17}, "parts_of_the_energy_eV": {"straining_the_slab": 0.3, "straining_the_adsorbate": 3.71, "between_its_periodic_images_without_the_slab": -0.01, "joining_the_two_in_those_shapes": -7.21}, "rVV10's_term_within_the_whole_eV": -0.77, "bader_charges_e": {"net_on_the_adsorbate's_atoms": -1.52, "at_its_closest_bonds_before_and_after": {"adsorbate C (which had bonds to 2 C and 1 O)": [0.7, 0.21], "adsorbate O (which had bonds to 1 C)": [-1.18, -1.16], "adsorbate C (which had bonds to 2 C and 1 H)": [-0.02, -0.24], "adsorbate O (which had bonds to 1 C and 1 H)": [-1.17, -1.15]}}, "dipole_of_the_free_adsorbate_debye": 3.36, "work_function_clean_and_covered_eV": [4.74, 4.11], "d_band_centre_of_the_clean_site_from_the_fermi_level_eV": {"Mo": -0.22}, "other_relaxed_structures": [{"binding": "2 of its O are each bonded to 1 Mo of the surface; 2 of its C are each bonded to 1 Mo of the surface; 1 of its C is bonded to 2 Mo of the surface.", "closest_bonds": ["adsorbate O (which had bonds to 1 C) to surface Mo, 2.04 Å", "adsorbate C (which had bonds to 2 C and 1 O) to surface Mo, 2.18 Å"], "energy_from_the_same_zero_eV": -3.2}, {"binding": "1 of its O is bonded to 3 Mo of the surface; 1 of its O is bonded to 1 Mo of the surface; 1 of its C is bonded to 1 Mo of the surface; 1 of its F is bonded to 1 Mo of the surface.", "closest_bonds": ["adsorbate O (which had bonds to 1 C) to surface Mo, 2.10 Å", "adsorbate O (which had bonds to 1 C) to surface Mo, 2.20 Å"], "energy_from_the_same_zero_eV": -2.63}], "structure": {"about": "In Å, from the slab's nearest atom, with z along the outward normal.", "cell_ang": [[10.891, 0.0, 0.0], [-3.63, 10.268, 0.0], [0.0, 0.0, 28.0]], "adsorbate": ["C -0.12 1.88 3.12", "C -1.14 1.70 2.03", "O -1.28 0.36 1.62", "C -2.36 2.48 2.09", "C -3.75 2.00 2.03", "O -3.95 0.55 1.96", "C -4.71 2.55 3.03", "F -6.01 2.39 2.63", "F -4.64 1.89 4.22", "F -4.52 3.84 3.28", "H 0.83 1.41 2.84", "H 0.06 2.94 3.31", "H -0.47 1.41 4.05", "H -2.25 3.41 2.64", "H -3.62 0.09 2.75"], "nearest_atoms_of_the_slab": ["Mo 0.00 0.00 0.00", "Mo -3.67 2.72 -0.01", "Mo -2.75 -0.03 0.06", "Mo -0.95 2.67 0.02", "Mo -5.46 0.08 -0.07", "Mo -6.42 2.65 -0.01", "Mo 1.81 2.63 -0.06", "Mo -1.83 5.23 -0.10", "Mo -1.86 -2.53 -0.08", "Mo -4.55 5.20 -0.07", "Mo 2.68 0.07 -0.07", "Mo -4.58 -2.52 -0.08"]}}, "as_the_other_functionals_relaxed_it": {"rev-vdW-DF2": {"lattice_longer_by_percent": 0.1, "binding": "2 of its C are each bonded to 1 Mo of the surface; 1 of its O is bonded to 2 Mo of the surface; 1 of its O is bonded to 1 Mo of the surface; 1 of its C is bonded to 2 Mo of the surface.", "bond_from_its_C_to_Mo_ang": 2.17}, "vdW-DF2": {"lattice_longer_by_percent": 2.7, "binding": "1 of its O is bonded to 2 Mo of the surface; 2 of its C are each bonded to 1 Mo of the surface; 1 of its O is bonded to 1 Mo of the surface.", "bond_from_its_O_to_Mo_ang": 2.16}}, "orbital_levels_from_the_vacuum_eV": {"about": "An empty level within 1.2 eV of the vacuum is left out.", "r²SCAN+rVV10": {"free_adsorbate": {"highest_filled": -6.91, "lowest_empty": -2.94}}}, "runs_below": "They are those on the slab with its adsorbate, and any that ran out of memory. The references' had like inputs, and are left out with their warnings. The first steps were stopped after six on purpose, which the DFT code can call a failure.", "run_times": ["relaxations with a learned potential, and not DFT (79 atoms): 41 s on one shared H100.", "search for poses with the learned potential PET-MAD-S 1.6.0 and D3 (79 atoms): 606 s on 16 vCPUs (Intel Xeon).", "r²SCAN+rVV10 first steps from several poses in the DFT code, 3 runs (79 atoms): 1,557 to 2,521 s each on 8 vCPUs (AMD EPYC, Intel Xeon).", "r²SCAN+rVV10 relaxation, 4 runs (79 atoms): 329 to 1,635 s each on 8 vCPUs (AMD EPYC, Intel Xeon).", "run in the DFT code that needed more memory, 3 runs: 310 to 943 s each on 8 vCPUs (AMD EPYC, Intel Xeon).", "r²SCAN+rVV10 single point (79 atoms): 1,976 s on 16 vCPUs (Intel Xeon).", "r²SCAN+rVV10 single point, 2 runs (79 atoms): 375 to 528 s each on 8 vCPUs (AMD EPYC).", "rev-vdW-DF2 relaxation (79 atoms): 456 s on 8 vCPUs (AMD EPYC).", "rev-vdW-DF2 single point (79 atoms): 100 s on 8 vCPUs (AMD EPYC).", "vdW-DF2 relaxation (79 atoms): 453 s on 16 vCPUs (AMD EPYC).", "vdW-DF2 single point (79 atoms): 104 s on 16 vCPUs (Intel Xeon)."]}